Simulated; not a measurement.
{"formula": "C4H12AgNS5", "space_group": "Cc", "property": "electronic permittivity and Born charges", "method": {"name": "HSE06 perturbation theory, with the ions held, on the structure from r²SCAN+rVV10", "program": "dft", "known_error": "In our tests of HSE06 on 19 crystals without moments, the electronic permittivity was typically 2% from the measured one, and at worst 35% too low, but no tested crystal was molecular or hydrogen-bonded."}, "notes": ["The indices and the reflectance, at normal incidence, hold well below the gap and above the vibrations, and the polarisability is by Clausius and Mossotti's relation. A single permittivity is a mean over directions, and the single index and the reflectance follow from the mean electronic permittivity. The principal indices are listed lowest first, and the birefringence is their spread.", "Tensors have x along a and y in the plane of a and b, and a Born tensor is that of the atom at its site's listed position, with a row for each direction of the field. An element's sites are numbered in the structure's order.", "The structure's stability wasn't tested in HSE06.", "The remaining notes are on the crystal's structure and ground state.", "r²SCAN+rVV10 puts Cu's and Ag's filled d levels too high, so such a compound's gap is typically 0.6 to 1.1 eV too narrow, and can close."], "caution": "Some of these results are doubtful; see the notes after them.", "values": {"electronic_permittivity": 3.32, "refractive_index": 1.82, "principal_refractive_indices": [1.728, 1.775, 1.955], "birefringence": 0.226, "reflectance_below_the_gap": 0.085, "electronic_polarisability_Å3_per_formula_unit": 29.3, "electronic_permittivity_tensor": [[3.12, 0, -0.3], [0, 3.15, 0], [-0.3, 0, 3.69]], "born_charges_e": [{"site": "Ag", "mean": 0.73, "tensor": [[0.75, 0.08, -0.24], [0.03, 0.79, 0.1], [-0.35, 0, 0.63]]}, {"site": "C1", "mean": 0.19, "tensor": [[0.35, 0.18, -0.14], [0.17, 0.18, -0.07], [-0.1, -0.01, 0.05]]}, {"site": "C2", "mean": 0.2, "tensor": [[0.05, -0.02, -0.06], [-0.05, 0.11, 0.16], [-0.08, 0.22, 0.43]]}, {"site": "C3", "mean": 0.21, "tensor": [[0.07, -0.02, -0.03], [-0.07, 0.48, -0.07], [-0.01, -0.02, 0.07]]}, {"site": "C4", "mean": 0.22, "tensor": [[0.33, -0.07, 0.29], [-0.01, 0.09, -0.02], [0.27, -0.1, 0.25]]}, {"site": "N", "mean": -0.55, "tensor": [[-0.57, -0.04, -0.06], [-0.02, -0.58, 0.01], [-0.03, -0.03, -0.5]]}, {"site": "H1", "mean": 0.11, "tensor": [[0.08, -0.03, -0.04], [0.06, 0.11, -0.03], [-0.1, 0.04, 0.13]]}, {"site": "H2", "mean": 0.06, "tensor": [[0.09, 0.03, 0.09], [-0.01, 0.08, -0.01], [0.03, -0.07, 0.01]]}, {"site": "H3", "mean": 0.09, "tensor": [[0.06, -0.01, -0.02], [-0.01, 0.17, 0.05], [-0.01, 0.01, 0.03]]}, {"site": "H4", "mean": 0.07, "tensor": [[0.15, 0.04, 0.04], [0.05, 0.05, -0.05], [0.08, 0.01, 0]]}, {"site": "H5", "mean": 0.07, "tensor": [[0.11, 0.02, 0.02], [0.04, 0.08, 0], [0.07, -0.02, 0.03]]}, {"site": "H6", "mean": 0.07, "tensor": [[0.05, 0.01, 0.07], [-0.04, 0.04, 0.07], [0.03, 0.05, 0.13]]}, {"site": "H7", "mean": 0.07, "tensor": [[0.07, 0.05, -0.02], [0.03, 0.11, -0.02], [0, 0.05, 0.05]]}, {"site": "H8", "mean": 0.11, "tensor": [[0.05, 0.03, -0.04], [0.04, 0.12, 0.07], [-0.03, 0.07, 0.16]]}, {"site": "H9", "mean": 0.07, "tensor": [[0.13, -0.04, -0.03], [0.01, 0.03, 0.05], [-0.05, 0.02, 0.06]]}, {"site": "H10", "mean": 0.14, "tensor": [[0.11, 0.06, -0.04], [0.1, 0.1, 0.04], [0.04, 0.07, 0.21]]}, {"site": "H11", "mean": 0.11, "tensor": [[0.13, 0.06, 0.06], [0.08, 0.12, 0.09], [0.03, 0.1, 0.08]]}, {"site": "H12", "mean": 0.1, "tensor": [[0.13, 0.04, 0.03], [0, 0.03, -0.03], [0.07, 0, 0.16]]}, {"site": "S1", "mean": -1.08, "tensor": [[-1.09, 0.15, 0.15], [-0.2, -0.92, -0.06], [0.68, -0.52, -1.21]]}, {"site": "S2", "mean": -0.18, "tensor": [[-0.37, -0.15, 0.2], [-0.3, -0.19, -0.38], [0.27, -0.13, 0.02]]}, {"site": "S3", "mean": 0.17, "tensor": [[0.21, -0.04, -0.63], [-0.09, -0.17, -0.02], [-0.81, 0.41, 0.48]]}, {"site": "S4", "mean": -0.88, "tensor": [[-0.79, 0, 0.08], [-0.09, -0.85, -0.05], [0.06, 0.35, -1.01]]}, {"site": "S5", "mean": -0.11, "tensor": [[-0.08, 0.02, 0.34], [-0.27, 0.03, -0.38], [-0.04, -0.63, -0.26]]}]}, "structure": {"cell": {"a": 10.742, "b": 18.007, "c": 7.054, "beta": 124.45}, "sites": [["Ag", "4a", -0.0143, 0.0195, -0.0062], ["C", "4a", 0.0168, 0.3137, 0.0342], ["C", "4a", 0.0463, 0.3159, 0.7156], ["C", "4a", 0.0718, 0.4304, 0.9204], ["C", "4a", 0.2645, 0.3338, 0.1085], ["N", "4a", 0.0997, 0.3487, 0.9444], ["H", "4a", 0.0375, 0.2541, 0.0479], ["H", "4a", 0.06, 0.3373, 0.203], ["H", "4a", 0.0665, 0.2563, 0.738], ["H", "4a", 0.1166, 0.4531, 0.0905], ["H", "4a", 0.1107, 0.3413, 0.6565], ["H", "4a", 0.1319, 0.4542, 0.8517], ["H", "4a", 0.2807, 0.2739, 0.1137], ["H", "4a", 0.3005, 0.355, 0.2769], ["H", "4a", 0.3253, 0.3616, 0.0474], ["H", "4a", 0.3971, 0.174, 0.4148], ["H", "4a", 0.4264, 0.172, 0.0975], ["H", "4a", 0.4505, 0.0603, 0.3049], ["S", "4a", 0.1546, 0.1195, 0.9929], ["S", "4a", 0.178, 0.1482, 0.5345], ["S", "4a", 0.2043, 0.0729, 0.7775], ["S", "4a", 0.3445, 0.4311, 0.6547], ["S", "4a", 0.4501, 0.3314, 0.8072]], "relaxed_in": "r²SCAN+rVV10", "starting_structure": "a calculated one from the Materials Project"}, "ground_state": {"method": "r²SCAN+rVV10", "program": "dft", "energy_above_hull_meV_per_atom": 89, "magnetic_order": "none"}, "notes_on_the_results": {"notes": ["Those differ slightly, which adds to the error of any difference between the runs, and can by itself fail a check.", "The field's k-mesh was a little too coarse. So HSE06's response is corrected by two thirds of the change that r²SCAN shows from that mesh to a converged one, since HSE06's electronic permittivity changed by about that share in our tests. Uncorrected, the mean electronic permittivity is 3.29."]}, "run_times": {"this_property": ["HSE06 single point (46 atoms, 9 k-points): 31 s on 16 vCPUs (Intel Xeon).", "HSE06 DFPT permittivity and Born charges with their ground state (46 atoms, 9 k-points): 8.7 min on 32 vCPUs (Intel Xeon).", "r²SCAN DFPT permittivity and Born charges with their ground state (46 atoms, 9 k-points): 1.9 min on 16 vCPUs (Intel Xeon).", "r²SCAN DFPT permittivity and Born charges with their ground state (46 atoms, 36 k-points, further k-points of its own for the field's response): 1.9 min on 16 vCPUs (Intel Xeon).", "Together these used 5.8 vCPU-hours."]}}